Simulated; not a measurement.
{"formula": "DyTaO4", "space_group": "P2/c", "property": "Bader charges", "method": {"name": "r²SCAN, with Bader's analysis of the density", "program": "our DFT code", "known_error": "In our tests on ten compounds of lanthanides with 4f in the core, our DFT code's charge on the lanthanide was 0.03 to 0.08 e higher than VASP's, and no other element's differed by more."}, "notes": ["Sites are numbered by element in the order of the structure's list, and are given only where an element's atoms differ by 0.05 e or more.", "A Bader charge is not an oxidation state: in a salt it's usually smaller, and in an alloy it also counts how the atoms share the space.", "Our own script averages the atoms' charges, and gives any maximum of the density on a bond between two like atoms of a non-metal or metalloid to those atoms.", "The values leave out spin–orbit coupling.", "The remaining notes are on the crystal's structure and ground state.", "Dy is calculated as trivalent, with its 4f electrons held in the core, so their moment and levels are left out. Its PAW file is pslibrary's, regenerated with an added f projector that was set by agreement with VASP.", "The gap in r²SCAN is usually too narrow, but the 4f levels that are left out, above all Pr's and Tb's, can really lie inside a wide gap, and make the real one narrower still.", "The ground state's values with spin–orbit coupling are our DFT code's without it, plus the changes that VASP finds in r²SCAN, since our DFT code can't add it with our PAW files that hold 4f electrons in the core."], "structure": {"cell": {"a": 5.111, "b": 5.439, "c": 5.303, "beta": 96.5}, "sites": [["Dy", "2e", 0, 0.2351, 0.25], ["Ta", "2f", 0.5, 0.6958, 0.25], ["O", "4g", 0.2512, 0.0822, 0.599], ["O", "4g", 0.2673, 0.438, 0.9904]], "relaxed_in": "r²SCAN", "starting_structure": "a calculated one from the Materials Project"}, "values": {"mean_charges_e": {"Dy": 2.26, "Ta": 2.97, "O": -1.31}, "charges_of_unlike_sites_e": {"O1": -1.27, "O2": -1.35}, "mean_basin_volumes_Å3": {"Dy": 12.8, "Ta": 9.4, "O": 12.8}}, "ground_state": {"method": "r²SCAN", "program": "our DFT code", "energy_above_hull_meV_per_atom": 0, "magnetic_order_without_4f_moments": "none"}, "run_times": {"this_property": ["Our DFT code, r²SCAN single point with Bader charges (12 atoms, 280 k-points): 25 s on 4 vCPUs (AMD EPYC)."]}}